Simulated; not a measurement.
{"formula": "Zr3Ni4Sb2As2", "space_group": "I-42m", "property": "phonon spectrum", "method": {"name": "harmonic phonons by finite displacements in r²SCAN", "program": "The DFT code for the forces and phonopy 4.13 for the interpolation, with our own scripts for the force constants and sums", "known_error": "In our tests of r²SCAN on insulators without moments, the highest optical frequency at Γ, without any longitudinal shift, was typically 1.3% from the measured one (91 crystals) and the entropy at 298 K 1.2% (62), with nine in ten within about 6 and 4%, but one soft polar mode was 30% too low."}, "notes": ["The force constants are from frozen waves at 4 distinct wavevectors, on a superlattice that is at least 11 Å across.", "The LO–TO splitting is from Born charges and ε∞ found by perturbation theory with r²SCAN.", "The optical frequencies at Γ are without the shift of the longitudinal modes.", "The sums over the modes are given whether or not the crystal survives to each temperature, and leave out anharmonicity and thermal expansion.", "An instability between the calculated wavevectors could be missed, as could a weak one to a uniform strain.", "The Debye temperature is that of a Debye spectrum with the same mean frequency, and can lie far from the usual one, which rests on the sound waves.", "The dispersion's lines are in the reciprocal axes of the conventional cell, and run from Γ up to the wave that doubles the primitive cell. A point with * is interpolated, which is least sure for the lowest branches, and can make a real mode imaginary. At ζ = 0 the longitudinal modes have their shift for that direction.", "Wavevectors q are in the reciprocal axes of the conventional cell.", "The values leave out spin–orbit coupling."], "caution": "The crystal's structure or ground state is in some doubt; see the notes after the results.", "structure": {"cell": {"a": 5.995, "c": 11.486}, "sites": [["Zr", "2a", 0, 0, 0], ["Zr", "4d", 0, 0.5, 0.25], ["Ni", "8i", 0.2433, 0.2433, 0.1225], ["Sb", "4e", 0, 0, 0.2653], ["As", "4c", 0, 0.5, 0]], "relaxed_in": "r²SCAN", "starting_structure": "a calculated one from the Open Quantum Materials Database"}, "values": {"has_imaginary_modes": false, "highest_frequency_cm-1": 270, "optical_frequencies_at_gamma_cm-1": [111, 111, 117, 125, 131, 131, 142, 142, 150, 159, 159, 165, 165, 177, 195, 200, 200, 200, 206, 210, 218, 239, 239, 239, 243, 243, 246, 253, 262, 262], "highest_longitudinal_frequency_at_gamma_cm-1": 268, "frequencies_at_zone_boundary_cm-1": {"q = (0, 0, 1)": [68, 68, 96, 96, 112, 119, 119, 121, 123, 135, 135, 149, 161, 161, 163, 169, 183, 186, 186, 195, 195, 198, 215, 215, 237, 237, 242, 242, 247, 257, 263, 263, 270], "q = (1/2, 0, 1/2)": [73, 82, 88, 98, 117, 123, 123, 135, 136, 138, 145, 154, 157, 162, 166, 176, 181, 191, 192, 196, 199, 199, 204, 224, 225, 233, 237, 241, 246, 251, 252, 264, 269], "q = (1/2, 1/2, 0)": [93, 97, 100, 108, 110, 117, 121, 123, 134, 151, 153, 165, 165, 173, 178, 178, 184, 184, 190, 193, 198, 207, 214, 218, 223, 224, 226, 234, 246, 247, 258, 259, 262]}, "dispersion_cm-1": {"(ζ, 0, 0)": {"ζ = 0": [0, 0, 0, 111, 112, 117, 125, 131, 131, 142, 142, 150, 159, 159, 165, 167, 177, 195, 200, 200, 200, 206, 210, 218, 239, 239, 240, 243, 245, 253, 253, 262, 268], "ζ = 1/2*": [73, 76, 95, 99, 112, 118, 124, 128, 139, 142, 148, 157, 158, 160, 169, 176, 185, 186, 194, 195, 196, 202, 212, 213, 224, 231, 238, 242, 246, 252, 254, 264, 268], "ζ = 1": [68, 68, 96, 96, 112, 119, 119, 121, 123, 135, 135, 149, 161, 161, 163, 169, 183, 186, 186, 195, 195, 198, 215, 215, 237, 237, 242, 242, 247, 257, 263, 263, 270]}, "(ζ, ζ, 0)": {"ζ = 0": [0, 0, 0, 111, 112, 117, 125, 131, 131, 142, 142, 150, 159, 159, 165, 167, 177, 195, 200, 200, 200, 206, 210, 218, 239, 239, 240, 243, 245, 253, 253, 262, 268], "ζ = 1/4*": [56, 61, 92, 110, 114, 121, 123, 133, 135, 136, 146, 150, 155, 164, 170, 172, 188, 188, 195, 198, 198, 208, 212, 216, 232, 235, 237, 239, 244, 250, 258, 259, 265], "ζ = 1/2": [93, 97, 100, 108, 110, 117, 121, 123, 134, 151, 153, 165, 165, 173, 178, 178, 184, 184, 190, 193, 198, 207, 214, 218, 223, 224, 226, 234, 246, 247, 258, 259, 262]}, "(0, 0, ζ)": {"ζ = 0": [0, 0, 0, 111, 111, 117, 125, 131, 131, 142, 142, 150, 159, 159, 165, 165, 177, 195, 200, 200, 201, 206, 213, 218, 239, 239, 243, 243, 245, 245, 262, 262, 266], "ζ = 1/2*": [41, 41, 74, 110, 110, 120, 121, 121, 131, 138, 138, 138, 159, 159, 169, 177, 177, 188, 193, 196, 198, 198, 210, 230, 238, 238, 238, 242, 242, 255, 262, 262, 268], "ζ = 1": [68, 68, 96, 96, 112, 119, 119, 121, 123, 135, 135, 149, 161, 161, 163, 169, 183, 186, 186, 195, 195, 198, 215, 215, 237, 237, 242, 242, 247, 257, 263, 263, 270]}}, "density_of_states": {"bin_width_cm-1": 20, "percent_of_modes": [0, 0, 1, 3, 4, 9, 12, 9, 10, 16, 7, 12, 11, 6]}, "mean_frequency_cm-1": 178, "mean_frequency_by_element_cm-1": {"Zr": 186, "Ni": 191, "Sb": 154, "As": 164}, "debye_temperature_of_the_mean_frequency_K": 341, "widest_gap_cm-1": 0, "zero_point_energy_meV_per_atom": 33.1, "vibrational_free_energy_meV_per_atom": {"50 K": 33, "100 K": 30, "200 K": 13, "298 K": -14, "600 K": -140, "1000 K": -367}, "vibrational_entropy_J_per_K_mol_atoms": {"50 K": 2.1, "100 K": 9.1, "200 K": 22.1, "298 K": 31.1, "600 K": 47.9, "1000 K": 60.5}, "isochoric_heat_capacity_J_per_K_mol_atoms": {"50 K": 5.5, "100 K": 14.9, "200 K": 21.6, "298 K": 23.3, "600 K": 24.5, "1000 K": 24.8}, "isochoric_specific_heat_at_298_K_J_per_g_K": 0.285, "mean_on_site_force_constant_N_per_m": {"Zr": 204, "Ni": 135, "Sb": 193, "As": 128}, "rms_displacement_along_one_axis_at_298_K_Å": {"Zr": 0.064, "Ni": 0.074, "Sb": 0.066, "As": 0.074}, "rms_displacement_along_one_axis_at_0_K_Å": {"Zr": 0.034, "Ni": 0.041, "Sb": 0.032, "As": 0.039}, "rms_displacement_by_axis_at_298_K_Å": {"Zr": {"c": 0.066, "perpendicular to c": 0.064}, "Ni": {"c": 0.074, "perpendicular to c": 0.073}, "Sb": {"c": 0.073, "perpendicular to c": 0.061}, "As": {"c": 0.064, "perpendicular to c": 0.079}}}, "ground_state": {"method": "r²SCAN", "program": "dft", "energy_above_hull_meV_per_atom": 70, "magnetic_order": "none"}, "notes_on_the_results": {"notes": ["The zone's boundary is listed only where a wave doubles the cell. The softest mode there has 42% of its kinetic energy on Sb, 32% on Zr and 25% on Ni, and moves the atoms mostly perpendicular to c.", "The spectrum has no gap wider than 6 cm⁻¹.", "The remaining notes are on the crystal's structure and ground state.", "Without spin–orbit coupling, a narrow gap in r²SCAN of a compound of Sb, Te, Hg or Tl can be too wide as well as too narrow."]}, "run_times": {"this_property": ["r²SCAN single point (11 atoms, 256 k-points): 31 s on 4 vCPUs (Intel Xeon).", "r²SCAN single point, 45 runs: from 12 s (11 atoms, 256 k-points) to 2.5 min (22 atoms, 128 k-points) on 16 vCPUs, summing to 42 min.", "r²SCAN DFPT permittivity and Born charges with their ground state (11 atoms, 147 k-points, further k-points of its own for the field's response): 46 s on 16 vCPUs (Intel Xeon).", "phonopy, phonon spectrum and thermal properties from given force constants (11 atoms): 7 s on 4 vCPUs (Intel Xeon).", "phonopy, phonon density of states from given force constants (11 atoms): 4 s on 4 vCPUs (Intel Xeon).", "phonopy, phonon dispersion from given force constants (11 atoms): 2 s on 4 vCPUs (Intel Xeon).", "Together these used 12 vCPU-hours."]}}